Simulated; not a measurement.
{"material": "W(110) on LaPO₄(001) (monazite structure)", "family": "metal films on oxides and halides", "design": {"metal": "W(110)", "substrate": "LaPO4(001)"}, "interface": "W(110) on LaPO₄(001) (monazite structure)", "metal_structure": "bcc", "model": "A clean film on a clean face, at 0 K. It is strained to a common cell with at least six of its atoms to a layer, and never to a smaller one or a multiple of that, even where the two lattices match, so it usually meets the face at many different sites. The work of adhesion is the work to part them, or twice the metal's surface energy if that is less. The contact angle follows from it by the Young–Dupré equation.", "method": "r²SCAN+rVV10 with PAW at 450 eV, in the DFT code. The learned potential PET-MAD searched for the face's reconstruction and the film's placing, and DFT relaxed the lowest that it found, with the ceramic's lower half held and the film's outer layers rigid. There is no dipole correction. Each material's crystal and surface energy, and an insulator's band edges, were calculated once beforehand, and aren't among this design's timed runs.", "check_against_measurements": {"summary": "The work of adhesion was compared with published wetting, mostly read at second hand (Harding 1970, Ogino 1973, Li 1992, Gladkikh 2015, and others). Nearly all is of liquid drops, whose works were divided by 0.78, the median ratio of the liquids' measured tensions to the calculated surface energies. On 46 pairs, changes were 0.73 J/m² off, against 0.84 for predicting none, but changes of substrate alone were no better than predicting none, and Fe, Co and Ni on silica came out about 1 J/m² too low. So the least change is supported only for a change of metal. A single contact angle, fitted to all pairs, does better, at 0.60. Pairs that reacted in the laboratory were left out, though some are allowed here, such as Ti on MgO. The angle was not scored, and the height and the barrier are unchecked. Three pairs that were found later, on Y₂O₃ and BaTiO₃, were missed by 0.4 to 0.6 J/m², and leave those figures nearly as they are. Only 16 of the listed crystals were compared, so the rest are unchecked, as are films of Sb, Bi and compounds.", "properties": {"work of adhesion": {"bar": "missed, with an error in a change of 0.73 J/m² where at most 0.45 was allowed, and 73% of signs right where 80% were needed", "least_change_taken_as_resolved": "0.8 J/m²"}}, "failed": {"a work of adhesion's change between two substrates": "an error in a change of 0.68 J/m², against a bar of 0.45 and 0.60 for predicting no change"}}, "known_limit": "The work to part is the strained film's, while the metal's surface energy is the unstrained one. The contact angle, the cap on the work of adhesion and any interface energy therefore mix the two, and may be biased where the strain changes the film's area by over 5%, as it does in this cell. The size of that bias wasn't calculated.", "work_of_adhesion_J_per_m2": 1.12, "work_to_part_J_per_m2": 1.12, "work_to_part_before_sides_relax_J_per_m2": 1.59, "work_to_part_by_PET_MAD_J_per_m2": 0.63, "given_back_as_sides_relax_J_per_m2": {"film": 0.1, "ceramic": 0.37}, "contact_angle_degrees": 135, "metal_surface_energy_J_per_m2": 3.91, "ceramic_surface_energy_mean_of_both_faces_J_per_m2": 0.88, "first_layer_above_highest_ceramic_atom_angstrom": 1.8, "first_layer_to_nearest_ceramic_atom": {"W–O": {"least_angstrom": 2.09, "mean_angstrom": 2.78, "film_atoms": 12, "film_atoms_near_the_least": 6, "near_means_within_angstrom": 0.35}, "W–P": {"least_angstrom": 3.22, "mean_angstrom": 3.75, "film_atoms": 12, "film_atoms_near_the_least": 5, "near_means_within_angstrom": 0.35}, "W–La": {"least_angstrom": 3.28, "mean_angstrom": 3.74, "film_atoms": 12, "film_atoms_near_the_least": 4, "near_means_within_angstrom": 0.35}}, "in_the_top_angstrom_of_a_cell_of_the_bare_face": "3 O and 1 P", "area_angstrom2": 91.8, "film_principal_strains": [0.0538, 0.0269], "angle_as_laid_between_film_shortest_in_plane_bond_and_face_shortest_repeat_degrees": 55.4, "k_mesh": [4, 2, 1], "electron_barrier_with_HSE06_edges_eV": 2.86, "ceramic_HSE06_gap_on_its_mesh_eV": 7.56, "barrier_range_over_the_middle_atoms_eV": 0.46, "barrier_definition": "The bulk's HSE06 conduction edge, lined up on the electrostatic potential at the slab's middle atoms, less the slab's r²SCAN+rVV10 Fermi level. The range is the span of those atoms' line-ups. That span is between single sites of a thin, relaxed slab, and isn't the mean's error. In 173 test designs the innermost atoms alone moved the mean by at most about 0.25 eV.", "bulk_HSE06_and_r2SCAN_edges_seconds_on_16_CPUs": 391, "crystals": ["LaPO₄ is indexed in P21/c, with a = 6.492 Å, b = 7.067 Å, c = 8.277 Å, β = 126.6°, as DFT relaxed it. It started from the Crystallography Open Database's entry 9001647, which PET-MAD relaxed first."], "structure_relaxed_by_PET_MAD": {"cell_angstrom": [[6.492, 0.0, 0.0], [0.0, 14.134, 0.0], [0.0, 0.0, 32.199]], "elements": ["O", "O", "O", "O", "O", "O", "P", "P", "La", "La", "O", "O", "O", "O", "La", "La", "P", "P", "O", "O", "O", "O", "O", "O", "O", "O", "O", "O", "O", "O", "P", "P", "La", "La", "O", "O", "O", "O", "La", "La", "P", "P", "O", "O", "O", "O", "O", "O", "O", "O", "O", "O", "O", "O", "P", "P", "La", "La", "O", "O", "O", "O", "La", "La", "P", "P", "O", "O", "O", "O", "O", "O", "O", "O", "O", "O", "O", "O", "P", "P", "La", "La", "O", "O", "O", "O", "La", "La", "P", "P", "O", "O", "O", "O", "O", "O", "W", "W", "W", "W", "W", "W", "W", "W", "W", "W", "W", "W", "W", "W", "W", "W", "W", "W", "W", "W", "W", "W", "W", "W", "W", "W", "W", "W", "W", "W", "W", "W", "W", "W", "W", "W", "W", "W", "W", "W", "W", "W", "W", "W", "W", "W", "W", "W"], "positions_angstrom": [[3.746, 4.569, 5.5], [3.746, 11.636, 5.5], [1.658, 5.979, 6.173], [1.658, 13.046, 6.173], [3.62, 1.461, 6.116], [3.62, 8.528, 6.116], [2.609, 4.799, 6.497], [2.609, 11.866, 6.497], [5.77, 4.774, 6.806], [5.77, 11.84, 6.806], [5.627, 0.094, 6.893], [5.627, 7.161, 6.893], [1.604, 3.61, 6.661], [1.604, 10.677, 6.661], [1.486, 1.177, 7.192], [1.486, 8.244, 7.192], [4.615, 1.218, 7.222], [4.615, 8.285, 7.222], [3.401, 5.051, 7.824], [3.401, 12.118, 7.824], [5.539, 2.432, 7.559], [5.539, 9.498, 7.559], [3.793, 0.913, 8.509], [3.793, 7.98, 8.509], [1.144, 6.437, 8.881], [1.144, 13.504, 8.881], [5.785, 4.799, 9.354], [5.785, 11.866, 9.354], [1.174, 2.118, 9.42], [1.174, 9.185, 9.42], [0.167, 5.946, 9.961], [0.167, 13.013, 9.961], [3.365, 5.952, 10.063], [3.365, 13.018, 10.063], [3.105, 3.492, 10.309], [3.105, 10.559, 10.309], [5.66, 7.02, 10.408], [5.66, 14.086, 10.408], [5.351, 2.402, 10.437], [5.351, 9.469, 10.437], [2.076, 2.398, 10.63], [2.076, 9.465, 10.63], [1.07, 5.467, 11.097], [1.07, 12.534, 11.097], [2.903, 1.175, 11.101], [2.903, 8.242, 11.101], [1.098, 2.762, 11.758], [1.098, 9.829, 11.758], [5.095, 4.318, 12.148], [5.176, 11.348, 12.126], [3.22, 5.863, 12.794], [3.354, 12.943, 12.764], [5.195, 1.547, 12.802], [5.093, 8.542, 12.773], [4.12, 4.693, 13.284], [4.208, 11.738, 13.256], [0.836, 4.661, 13.395], [0.924, 11.738, 13.384], [0.628, 0.057, 13.552], [0.514, 7.118, 13.64], [3.134, 3.566, 13.651], [3.182, 10.64, 13.589], [2.915, 1.092, 13.766], [2.8, 8.186, 13.734], [6.124, 1.158, 13.95], [5.994, 8.231, 13.962], [5.015, 5.082, 14.461], [5.121, 12.07, 14.445], [0.511, 2.337, 14.466], [0.361, 9.449, 14.412], [5.186, 0.744, 15.095], [5.034, 7.904, 15.132], [2.521, 6.269, 15.56], [2.652, 13.213, 15.442], [0.654, 4.726, 16.208], [0.812, 11.818, 16.399], [2.818, 1.859, 16.114], [2.565, 9.182, 15.946], [1.486, 5.948, 16.656], [1.775, 13.011, 16.69], [4.683, 5.968, 16.84], [4.994, 13.013, 16.79], [4.639, 3.468, 16.821], [4.503, 10.516, 16.96], [0.484, 7.09, 16.871], [0.801, 14.174, 16.937], [0.454, 2.409, 17.059], [0.219, 9.47, 16.966], [3.74, 2.31, 17.24], [3.348, 9.534, 17.205], [2.3, 5.65, 17.925], [2.794, 12.854, 17.85], [4.708, 1.208, 17.789], [3.901, 8.244, 17.866], [2.728, 2.694, 18.357], [2.25, 10.165, 18.092], [6.802, 22.214, 20.244], [8.379, 24.556, 20.128], [6.687, 17.546, 20.276], [8.43, 19.925, 20.06], [10.163, 22.148, 20.099], [5.188, 24.676, 20.2], [6.674, 12.848, 20.188], [8.342, 15.21, 20.203], [9.991, 17.622, 20.213], [5.185, 19.854, 20.23], [9.867, 12.856, 20.06], [5.097, 15.116, 20.065], [5.15, 22.252, 22.279], [6.746, 24.614, 22.276], [5.132, 17.503, 22.3], [6.78, 19.894, 22.308], [8.414, 22.242, 22.269], [10.002, 24.604, 22.248], [5.113, 12.846, 22.262], [6.752, 15.17, 22.272], [8.388, 17.57, 22.288], [10.003, 19.905, 22.295], [8.374, 12.813, 22.264], [10.0, 15.174, 22.251], [6.755, 22.251, 24.464], [8.378, 24.606, 24.464], [6.755, 17.539, 24.464], [8.378, 19.895, 24.464], [10.001, 22.251, 24.464], [5.132, 24.606, 24.464], [6.755, 12.828, 24.464], [8.378, 15.184, 24.464], [10.001, 17.539, 24.464], [5.132, 19.895, 24.464], [10.001, 12.828, 24.464], [5.132, 15.184, 24.464], [5.132, 22.251, 26.699], [6.755, 24.606, 26.699], [5.132, 17.539, 26.699], [6.755, 19.895, 26.699], [8.378, 22.251, 26.699], [10.001, 24.606, 26.699], [5.132, 12.828, 26.699], [6.755, 15.184, 26.699], [8.378, 17.539, 26.699], [10.001, 19.895, 26.699], [8.378, 12.828, 26.699], [10.001, 15.184, 26.699]]}, "structure_relaxed_by_DFT": {"cell_angstrom": [[6.492, 0.0, 0.0], [0.0, 14.134, 0.0], [0.0, 0.0, 32.199]], "elements": ["O", "O", "O", "O", "O", "O", "P", "P", "La", "La", "O", "O", "O", "O", "La", "La", "P", "P", "O", "O", "O", "O", "O", "O", "O", "O", "O", "O", "O", "O", "P", "P", "La", "La", "O", "O", "O", "O", "La", "La", "P", "P", "O", "O", "O", "O", "O", "O", "O", "O", "O", "O", "O", "O", "P", "P", "La", "La", "O", "O", "O", "O", "La", "La", "P", "P", "O", "O", "O", "O", "O", "O", "O", "O", "O", "O", "O", "O", "P", "P", "La", "La", "O", "O", "O", "O", "La", "La", "P", "P", "O", "O", "O", "O", "O", "O", "W", "W", "W", "W", "W", "W", "W", "W", "W", "W", "W", "W", "W", "W", "W", "W", "W", "W", "W", "W", "W", "W", "W", "W", "W", "W", "W", "W", "W", "W", "W", "W", "W", "W", "W", "W", "W", "W", "W", "W", "W", "W", "W", "W", "W", "W", "W", "W"], "positions_angstrom": [[3.746, 4.569, 5.5], [3.746, 11.636, 5.5], [1.658, 5.979, 6.173], [1.658, 13.046, 6.173], [3.62, 1.461, 6.116], [3.62, 8.528, 6.116], [2.609, 4.799, 6.497], [2.609, 11.866, 6.497], [5.77, 4.774, 6.806], [5.77, 11.84, 6.806], [5.627, 0.094, 6.893], [5.627, 7.161, 6.893], [1.604, 3.61, 6.661], [1.604, 10.677, 6.661], [1.486, 1.177, 7.192], [1.486, 8.244, 7.192], [4.615, 1.218, 7.222], [4.615, 8.285, 7.222], [3.401, 5.051, 7.824], [3.401, 12.118, 7.824], [5.539, 2.432, 7.559], [5.539, 9.498, 7.559], [3.793, 0.913, 8.509], [3.793, 7.98, 8.509], [1.144, 6.437, 8.881], [1.144, 13.504, 8.881], [5.785, 4.799, 9.354], [5.785, 11.866, 9.354], [1.174, 2.118, 9.42], [1.174, 9.185, 9.42], [0.167, 5.946, 9.961], [0.167, 13.013, 9.961], [3.365, 5.952, 10.063], [3.365, 13.018, 10.063], [3.105, 3.492, 10.309], [3.105, 10.559, 10.309], [5.66, 7.02, 10.408], [5.66, 14.086, 10.408], [5.351, 2.402, 10.437], [5.351, 9.469, 10.437], [2.076, 2.398, 10.63], [2.076, 9.465, 10.63], [1.07, 5.467, 11.097], [1.07, 12.534, 11.097], [2.903, 1.175, 11.101], [2.903, 8.242, 11.101], [1.098, 2.762, 11.758], [1.098, 9.829, 11.758], [5.088, 4.331, 12.11], [5.176, 11.352, 12.083], [3.224, 5.88, 12.756], [3.364, 12.954, 12.72], [5.184, 1.578, 12.753], [5.09, 8.554, 12.739], [4.116, 4.708, 13.254], [4.208, 11.745, 13.215], [0.816, 4.667, 13.401], [0.92, 11.744, 13.396], [0.611, 0.07, 13.503], [0.512, 7.13, 13.608], [3.126, 3.586, 13.62], [3.183, 10.65, 13.551], [2.898, 1.112, 13.751], [2.804, 8.188, 13.733], [6.106, 1.169, 13.906], [5.989, 8.242, 13.935], [5.015, 5.096, 14.427], [5.122, 12.074, 14.403], [0.483, 2.34, 14.444], [0.349, 9.46, 14.384], [5.143, 0.725, 15.019], [5.024, 7.898, 15.094], [2.53, 6.27, 15.501], [2.63, 13.241, 15.358], [0.648, 4.748, 16.147], [0.816, 11.829, 16.294], [2.796, 1.859, 16.069], [2.542, 9.19, 15.902], [1.497, 5.958, 16.599], [1.766, 13.027, 16.614], [4.693, 5.954, 16.823], [4.973, 13.02, 16.693], [4.629, 3.468, 16.748], [4.506, 10.517, 16.878], [0.508, 7.103, 16.845], [0.778, 14.172, 16.897], [0.461, 2.445, 17.11], [0.227, 9.489, 16.989], [3.752, 2.295, 17.168], [3.348, 9.547, 17.143], [2.321, 5.629, 17.853], [2.79, 12.861, 17.757], [4.727, 1.203, 17.7], [3.9, 8.264, 17.804], [2.76, 2.652, 18.317], [2.27, 10.206, 18.031], [6.787, 22.191, 20.171], [8.4, 24.543, 20.074], [6.676, 17.58, 20.216], [8.398, 19.908, 20.004], [10.133, 22.152, 20.048], [5.192, 24.638, 20.15], [6.7, 12.832, 20.126], [8.338, 15.19, 20.155], [9.996, 17.595, 20.156], [5.189, 19.865, 20.18], [9.9, 12.832, 20.029], [5.115, 15.146, 20.058], [5.147, 22.232, 22.216], [6.748, 24.596, 22.216], [5.133, 17.526, 22.244], [6.78, 19.894, 22.253], [8.409, 22.233, 22.194], [10.004, 24.592, 22.19], [5.127, 12.837, 22.186], [6.755, 15.169, 22.208], [8.394, 17.559, 22.22], [9.998, 19.898, 22.216], [8.378, 12.808, 22.187], [10.001, 15.167, 22.184], [6.761, 22.243, 24.386], [8.384, 24.599, 24.386], [6.761, 17.532, 24.386], [8.384, 19.888, 24.386], [10.008, 22.243, 24.386], [5.138, 24.599, 24.386], [6.761, 12.821, 24.386], [8.384, 15.176, 24.386], [10.008, 17.532, 24.386], [5.138, 19.888, 24.386], [10.008, 12.821, 24.386], [5.138, 15.176, 24.386], [5.138, 22.243, 26.621], [6.761, 24.599, 26.621], [5.138, 17.532, 26.621], [6.761, 19.888, 26.621], [8.384, 22.243, 26.621], [10.008, 24.599, 26.621], [5.138, 12.821, 26.621], [6.761, 15.176, 26.621], [8.384, 17.532, 26.621], [10.008, 19.888, 26.621], [8.384, 12.821, 26.621], [10.008, 15.176, 26.621]]}, "run_times": ["search of a film's placings with PET-MAD (144 atoms): 223 s on 16 vCPUs (AMD EPYC).", "r²SCAN+rVV10 relaxation of a slab, 5 runs (48 to 144 atoms): 36 to 726 s each on 16 vCPUs (AMD EPYC, Intel Xeon).", "r²SCAN+rVV10 levels of a slab (144 atoms): 85 s on 16 vCPUs (AMD EPYC)."]}